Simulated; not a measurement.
{"formula": "Mn4GeS8", "space_group": "F222", "property": "magnetic ground state among collinear orders", "method": {"name": "r²SCAN", "program": "dft", "known_error": "On insulators without a U in our tests, it told rightly whether a magnet has a net moment or is an antiferromagnet in 124 of 135, missed measured ordered moments by 0.4 μB on average, and gave an order to 9 of 22 that really have none. Its competing phases and elements may have used any of our builds. Put on one zero, their energies agreed within 0.13 meV per atom in nine of ten, but about one magnetic run in fifty ended in another state."}, "notes": ["The moments are spins alone, and a site's is that within a sphere whose radius is about 0.4 of its atom's shortest bond.", "A label such as S1 counts that element's sites, in the structure's order."], "caution": "Some of these results are doubtful; see the notes after them.", "structure": {"cell": {"a": 9.42, "b": 9.617, "c": 11.587}, "sites": [["Mn", "16k", 0.1182, 0.1212, 0.4093], ["Ge", "4a", 0, 0, 0], ["S", "16k", 0.1193, 0.1158, 0.6203], ["S", "16k", 0.1301, 0.1302, 0.1239]], "relaxed_in": "r²SCAN", "starting_structure": "a calculated one, made by putting other elements into a structure from the Materials Project or the Crystallography Open Database and relaxing it with the learned potential PET-OMat"}, "values": {"magnetic_order": "antiferromagnetic", "kind_of_order_is_decided_in_this_method": true, "net_moment_μB_per_formula_unit": 0.0, "site_moments_μB": {"Mn": [3.44, -3.44], "S1": [0.04, -0.04]}, "list_of_orders": [{"order": "parallel spins", "energy_meV_per_magnetic_atom": 0}, {"order": "the ground state's order (spins opposed in 2/3 of the Mn–Mn pairs at 3.26 Å, 2/3 at 3.80 Å and 2/3 at 6.12 Å)", "energy_meV_per_magnetic_atom": 15.4}, {"order": "spins opposed in 2/3 of the Mn–Mn pairs at 3.26 Å, none at 3.80 Å and 2/3 at 6.12 Å", "energy_meV_per_magnetic_atom": 19.9}, {"order": "spins opposed in half of the Mn–Mn pairs at 3.26 Å, none at 3.80 Å and half at 6.12 Å", "energy_meV_per_magnetic_atom": 24}]}, "ground_state": {"method": "r²SCAN", "program": "dft", "energy_above_hull_meV_per_atom": 67}, "notes_on_the_results": {"notes": ["By their coarse meshes of k-points, the list's energies can be several meV off.", "The crystal's relaxation began in space group F-43m with 13 atoms in the primitive cell, and didn't keep that symmetry.", "Spins are opposed in all of the Mn–Mn pairs at 3.06 Å and in none at 3.14 Å. The spins form alternating (100) layers, 2.2 to 2.5 Å apart.", "This is the lowest state found from 11 collinear starts. The list's distances and energies, per Mn, are from rougher runs with fewer k-points, on the structure relaxed from parallel spins. With the two compared states relaxed and with the full k-points, this state lies 54 meV per Mn below parallel spins. The list leaves out further states, from +61 up.", "This order ends lower than in the list, after a relaxation that strains the crystal by up to 15.0% and shifts atoms by up to 0.25 Å.", "This order would keep the crystal's symmetry, but gains by a distortion that changes it, to which another order led.", "Calculated moments can open a gap as narrow as this crystal's in one that is really a metal, as r²SCAN's do in TaSe₂, though a real gap may also be wider."]}}